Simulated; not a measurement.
{"series": "Sn in place of Si at the dislocations of 3C-SiC", "what_changes": "the dislocation", "about": "These values are gathered from the members' own records, and the series may have further members that aren't given here. A pair of members is compared in the methods that have both. The methods disagree on it if two put it in opposite orders, each by more than any stated margin, and it's otherwise too close to tell if one is within that margin. Signs are counted likewise. A percentage is null where the mean size is within the margin. Agreement between methods doesn't show that they're right.", "quantities": [{"quantity": "the binding energy at the best place found, with the Fermi level at mid-gap unless a note says otherwise, in eV (positive for attraction)", "methods_and_checks": ["Plane-wave PAW DFT, on periodic arrays of dislocations 1 to 4 nm apart. r²SCAN relaxed the structures, and the other methods are single points. This kind of calculation missed its small check against measurements. In Si, r²SCAN binds neutral O 44% and neutral B 90% more strongly than measured, and neutral Au 53% more weakly, though measurements average over sites. A weaker check of sites, mostly against images of nitride alloys, passed with 9 of 10: in eight cases in GaN, AlN and diamond (four from one experiment) r²SCAN puts the solute on the observed side of the core, as its size alone would, and in GaN it picks the dislocation that gathers more Al, but not the one that gathers more Mg. Binding energies in other hosts, and the charge levels, are unchecked."], "members": [{"member": "90° Shockley partial (C core; double period)", "r²SCAN": 1.02, "HSE06": 1.0, "dielectric-dependent r²SCAN hybrid": 1.03}, {"member": "90° Shockley partial (Si core; double period)", "r²SCAN": 0.93, "HSE06": 0.92, "dielectric-dependent r²SCAN hybrid": 0.95}, {"member": "30° Shockley partial (C core)", "r²SCAN": 0.77, "HSE06": 0.76, "dielectric-dependent r²SCAN hybrid": 0.77}, {"member": "30° Shockley partial (Si core)", "r²SCAN": 0.67, "HSE06": 0.66, "dielectric-dependent r²SCAN hybrid": 0.69}, {"member": "Lomer edge dislocation (C core)", "note": "Its record lists doubts.", "r²SCAN": 1.99, "HSE06": 1.96, "dielectric-dependent r²SCAN hybrid": 2.0}, {"member": "Lomer edge dislocation (Si core)", "note": "Its record lists doubts.", "r²SCAN": 1.45, "HSE06": 1.43, "dielectric-dependent r²SCAN hybrid": 1.45}, {"member": "perfect screw dislocation (glide set)", "r²SCAN": 0.93, "HSE06": 0.9, "dielectric-dependent r²SCAN hybrid": 0.92}], "agreement": {"margin": 0.03, "all methods": {"on_each_member's_sign": {"agree": 7, "disagree": 0}, "on_each_pair's_order": {"agree": 20, "disagree": 0, "too_close_to_tell": 1}}, "HSE06 against r²SCAN": {"on_each_member's_sign": {"agree": 7, "disagree": 0}, "on_each_pair's_order": {"agree": 20, "disagree": 0, "too_close_to_tell": 1}, "mean_difference": -0.0186, "mean_absolute_difference_as_percent_of_the_mean_size": 1.7, "mean_absolute_difference_in_changes_between_members_as_percent_of_their_mean_size": 2.0}, "dielectric-dependent r²SCAN hybrid against r²SCAN": {"on_each_member's_sign": {"agree": 7, "disagree": 0}, "on_each_pair's_order": {"agree": 20, "disagree": 0, "too_close_to_tell": 1}, "mean_difference": 0.00714, "mean_absolute_difference_as_percent_of_the_mean_size": 0.9, "mean_absolute_difference_in_changes_between_members_as_percent_of_their_mean_size": 2.6}}}]}